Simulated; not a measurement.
{"formula": "Ta2CrB6", "space_group": "P6/mmm", "property": "plasma frequency and Fermi velocity", "method": {"name": "r²SCAN", "program": "The DFT code and BoltzTraP2 26.3.1", "known_error": "In our tests on 28 metals, its plasma frequencies missed the measured ones by 13% in the median and were mostly too high, most of all in the magnets Fe and FeSn, at 1.7 and 2.6 times the measured."}, "notes": ["BoltzTraP2 interpolated the bands from 192 irreducible k-points. The sums over the Fermi surface are at 300 K, without spin–orbit coupling. The plasma frequency is Drude's, unscreened. All electrons are taken to have one mean free path λ, which isn't calculated. Correlations that make electrons heavier are left out.", "These are the figures of the magnetic order that is given, and can change much with that order.", "The remaining notes are on the crystal's structure and ground state.", "r²SCAN puts the magnetic metals Cr, Fe and Co too low in energy beside many of their compounds, so one that has been made can seem unstable, most of all where that element is among its competing phases.", "r²SCAN can give a metal moments that are too large, or that the real one lacks, and can choose the wrong order."], "values": {"plasma_frequency_eV": 5.6, "rms_fermi_velocity_1e5_m_per_s": 7.22, "resistivity_times_mean_free_path_1e-16_ohm_m2": 12.2, "lowest_plasma_frequency_eV": 5.09, "highest_plasma_frequency_eV": 5.83, "resistivity_times_mean_free_path_along_best_axis_1e-16_ohm_m2": 11.4, "resistivity_times_mean_free_path_along_worst_axis_1e-16_ohm_m2": 14.3, "spin_polarisation_of_current_percent": -42}, "structure": {"cell": {"a": 3.066, "c": 9.673}, "sites": [["Ta", "2e", 0, 0, 0.331], ["Cr", "1a", 0, 0, 0], ["B", "2d", "1/3", "2/3", 0.5], ["B", "4h", "1/3", "2/3", 0.1568]], "relaxed_in": "r²SCAN", "starting_structure": "a calculated one, made by putting other elements into a structure from the Materials Project or the Crystallography Open Database and relaxing it with the learned potential PET-OMat"}, "ground_state": {"method": "r²SCAN", "program": "dft", "energy_above_hull_meV_per_atom": 35, "magnetic_order": "ferromagnetic"}, "notes_on_the_results": {"notes": ["The plasma frequency is 5.83 eV in the ab plane and 5.09 along c, with a root mean square of 5.60.", "The resistivity times λ is 11.4 × 10⁻¹⁶ Ω m² in the ab plane and 14.3 along c, with a harmonic mean of 12.2.", "The mean plasma frequency is 3.02 eV for the majority spin and 4.71 eV for the minority spin, which add in squares. In these sums the two spins have 0.10 and 0.10 states per eV and atom, with root-mean-square velocities of 5.62 and 8.44 × 10⁵ m/s. With one relaxation time, the current's spin polarisation is 42%, in favour of the minority spin."]}, "run_times": {"this_property": ["r²SCAN single point with band energies, 3 runs (9 atoms, 1,536 k-points, spin-polarised): from 9 s (bands at 81 k-points) to 12 s (bands at 320 k-points) on 16 vCPUs (AMD EPYC), summing to 30 s.", "BoltzTraP2, band interpolation and Boltzmann transport, 2 runs (9 atoms, 11 bands): 23 s (81 irreducible k-points) and 29 s (192 irreducible k-points) on 4 vCPUs (AMD EPYC).", "Together these used 11 vCPU-minutes."]}}